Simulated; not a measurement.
{"formula": "SnICl", "space_group": "Pnma", "property": "orbital make-up of the electronic states", "method": {"name": "r²SCAN+rVV10, with Löwdin's projections of the states", "program": "our DFT code", "known_error": "In our tests on 61 crystals, our DFT code and VASP agreed within 0.05 eV on a centre and 1 point on a share nine times in ten, but another choice of orbitals often changes a share by 10 to 60% of itself, and typically moves a centre by 0.1 eV, or by 0.3 for an early metal's d and 0.7 for a metal's p."}, "notes": ["Our DFT code projects the states on free atoms' orbitals, made orthogonal by Löwdin's method, and our own script averages over energy, so counts and shares are approximate.", "A shell's centre is the mean energy of the middle 80% of its filled states, over all its element's atoms, and its marks are the means around their 10% and 90% points. Its count includes its share of the bonds, so a formally empty shell has one too.", "Energies are from the valence-band top, and states are counted down to −17 eV. A shell may have gaps between its marks, so its centre is a mean and needn't be a level. Weight in a distant band can pull a mark far out, and the centre too.", "The shares of the highest filled and the lowest empty state are means over any states that are degenerate with them. Those within 0.3 eV can differ, since a flatter band nearby can outweigh that state.", "The rest of the states lies in shells that aren't named, such as most elements' outer s, or in no orbital, as between the atoms.", "These states are calculated without spin–orbit coupling, which would split I 5p and Sn 5p.", "The remaining notes are on the crystal's structure and ground state.", "The gap of a halide in r²SCAN+rVV10 is typically 25 to 35% too narrow, by our tests.", "With spin–orbit coupling a gap in r²SCAN+rVV10 is usually too narrow, so it needn't be nearer the real one than the gap without."], "structure": {"cell": {"a": 8.525, "b": 4.384, "c": 10.139}, "sites": [["Sn", "4c", 0.1422, 0.25, 0.1489], ["I", "4c", 0.4901, 0.25, 0.83], ["Cl", "4c", 0.357, 0.25, 0.4466]], "relaxed_in": "r²SCAN+rVV10", "starting_structure": "a calculated one from the Materials Project"}, "values": {"filled_shells": {"Sn 5s": {"electrons_per_atom": 1.9, "centre_eV": -4.94, "lower_mark_eV": -7.4, "upper_mark_eV": -0.4}, "Sn 5p": {"electrons_per_atom": 1.5, "centre_eV": null, "lower_mark_eV": null, "upper_mark_eV": -0.9}, "I 5p": {"electrons_per_atom": 5.2, "centre_eV": -1.48, "lower_mark_eV": -3.8, "upper_mark_eV": -0.4}, "Cl 3p": {"electrons_per_atom": 5.4, "centre_eV": -2.9, "lower_mark_eV": -5.0, "upper_mark_eV": -1.3}}, "shares_within_0.3_eV_of_the_valence_band_top_percent": {"I 5p": 58, "Sn 5s": 21, "Cl 3p": 13, "Sn 5p": 7, "the rest": 1}, "shares_within_0.3_eV_of_the_conduction_band_bottom_percent": {"Sn 5p": 73, "I 5p": 10, "Cl 3p": 2, "Sn 5s": 2, "the rest": 13}, "shares_of_the_highest_filled_state_percent": {"I 5p": 49, "Sn 5s": 22, "Cl 3p": 21, "Sn 5p": 8, "the rest": 1}, "shares_of_the_lowest_empty_state_percent": {"Sn 5p": 76, "I 5p": 8, "Cl 3p": 2, "Sn 5s": 1, "the rest": 14}}, "ground_state": {"method": "r²SCAN+rVV10", "program": "our DFT code", "energy_above_hull_meV_per_atom": 0, "magnetic_order": "none"}, "notes_on_the_results": {"notes": ["Part of Sn 5p lies far down, among the s bands, which pull its lower mark down to −13.4 eV, and can pull its centre too, which comes out at −3.81 eV, so neither is given as a value."]}, "run_times": {"this_property": ["Our DFT code, r²SCAN+rVV10 single point with density of states (12 atoms, 54 k-points, 546-point k-mesh for the density of states): 29 s on 16 vCPUs (AMD EPYC)."]}}